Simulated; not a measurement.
{"formula": "SrLaTiO4", "space_group": "Aem2", "property": "band gap and magnetic moments under pressure", "method": {"name": "r²SCAN+U (U = 1.4 eV on Ti), from cells of slightly less and more volume with the shape and atoms relaxed, at 0 K", "program": "dft", "known_error": "In our tests of r²SCAN on nine mostly stiff crystals without moments, the gap's dE/d ln V was on average 1.0 eV from the measured one and its dE/dP 7 meV per GPa, though a soft crystal's error per GPa can be many times that, and those tests say nothing of a magnet's slopes."}, "notes": ["The remaining notes are on the crystal's structure and ground state.", "r²SCAN+U can choose the wrong magnetic order, or give one to a crystal that really has none.", "A U can give moments to a compound with one d electron that really has none, as it does the metal SrVO₃, and VO₂, whose ions really pair.", "With a U, an order of the d orbitals can distort a crystal far more than it really does."], "caution": "Some of these results are doubtful; see the notes after them.", "values": {"gap_slope_with_pressure_meV_per_GPa": -35.7, "gap_slope_with_log_volume_eV": 4.84, "least_direct_gap_slope_with_log_volume_eV": 4.44, "log_moment_slope_with_log_volume": 0.05, "hydrostatic_bulk_modulus_GPa": 136}, "structure": {"cell": {"a": 5.548, "b": 5.655, "c": 12.525}, "sites": [["Sr", "4c", 0.2402, 0.25, 0], ["La", "4c", 0.2665, 0.25, 0.2854], ["Ti", "4c", 0.2514, 0.25, 0.64], ["O", "4a", 0, 0, 0.159], ["O", "4b", 0.5, 0, 0.1357], ["O", "4c", 0.225, 0.25, 0.4701], ["O", "4c", 0.2918, 0.25, 0.8093]], "relaxed_in": "r²SCAN+U (U = 1.4 eV on Ti)", "starting_structure": "a calculated one from the Alexandria database"}, "ground_state": {"method": "r²SCAN+U", "program": "dft", "energy_above_hull_meV_per_atom": 18, "band_gap_eV": 0.66, "magnetic_order": "ferromagnetic", "kind_of_order_is_decided_in_this_method": false}, "notes_on_the_results": {"notes": ["With 2% less and more volume (steps of 0.02 in ln V), and the shape and atoms relaxed, in the same magnetic order, the pressure changes by +2.84 and −2.59 GPa, which is a bulk modulus of 136 GPa. Each 1% of volume changes a by 0.43%, b by 0.34% and c by 0.23%.", "The r²SCAN+U gap changes by −101 meV when squeezed and by +93 meV when stretched, so dE/d ln V is 4.84 eV and dE/dP is −35.7 meV per GPa.", "The least direct gap changes by −92 meV when squeezed and by +86 meV when stretched, so its dE/d ln V is 4.44 eV and its dE/dP is −32.7 meV per GPa.", "The integral of the spin density's size, which is 0.15 μB per atom, changes by −0.08% when squeezed and by +0.11% when stretched, so d ln m/d ln V is 0.05. The net moment doesn't change.", "Its elastic constants didn't settle whether the structure is mechanically stable, and these results are for it with its symmetry kept.", "The remaining notes are on the crystal's structure and ground state.", "The crystal's relaxation began in space group I4mm with 7 atoms in the primitive cell, and didn't keep that symmetry.", "The lowest calculated mixture of competing phases rests on the fitted energy of Ti, with which that metal's compounds are usually off by 0.1 eV for each of its atoms, and seldom by over 0.3. Alloys and other metal-rich compounds of Ti are left out in r²SCAN+U, and one of them might lower the mixture.", "The magnetic order is undecided, since an order that lay near or below parallel spins in rougher runs has no final run on this structure."]}, "run_times": {"this_property": ["r²SCAN+U relaxation in a fixed cell, 6 runs (28 atoms, 135 k-points, spin-polarised): from 98 s (3 steps) to 3.8 min (6 steps) on 16 vCPUs (AMD EPYC), summing to 15 min.", "r²SCAN+U single point, 3 runs (14 atoms, 200 k-points, spin-polarised): 17 to 18 s each on 16 vCPUs (AMD EPYC), summing to 52 s.", "r²SCAN+U single point with band energies, 3 runs (14 atoms, 200 k-points, spin-polarised): from 19 s (bands at 52 k-points) to 24 s (bands at 51 k-points) on 16 vCPUs (AMD EPYC), summing to 65 s.", "Together these used 4.6 vCPU-hours."]}}